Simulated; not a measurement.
{"formula": "Na2SO4", "space_group": "Cmcm", "property": "phonon spectrum", "method": {"name": "harmonic phonons by finite displacements in r²SCAN", "program": "The DFT code for the forces and phonopy 4.13 for the dynamical matrices, with our own scripts for the force constants, their interpolation and the sums", "known_error": "In our tests of r²SCAN on insulators without moments, the highest optical frequency at Γ, without any longitudinal shift, was typically 1.3% from the measured one (91 crystals) and the entropy at 298 K 1.2% (62), with nine in ten within about 6 and 4%, but one soft polar mode was 30% too low. Those tests had phonopy's usual interpolation, and not this one, which hasn't been tested against measurement. It's least sure for the softest sound waves, which it can make too stiff or too soft, and so for the displacements, above all in layers, chains or molecules."}, "notes": ["The force constants are from frozen waves at 6 distinct wavevectors, on a superlattice that is at least 10 Å across. One further wave was calculated apart, and the interpolation doesn't use it.", "The LO–TO splitting is from Born charges and ε∞ found by perturbation theory with r²SCAN.", "The optical frequencies at Γ are without the shift of the longitudinal modes.", "The sums over the modes are given whether or not the crystal survives to each temperature, and leave out anharmonicity and thermal expansion.", "An instability between the calculated wavevectors could be missed, as could a weak one to a uniform strain.", "The Debye temperature is that of a Debye spectrum with the same mean frequency, and can lie far from the usual one, which rests on the sound waves.", "Wavevectors q are in the reciprocal axes of the conventional cell. After ≡ comes the shortest equivalent one.", "The remaining notes are on the crystal's structure and ground state.", "The gap in r²SCAN is typically 20 to 30% too narrow, by our tests."], "values": {"has_imaginary_modes": false, "highest_frequency_cm-1": 1224, "optical_frequencies_at_gamma_cm-1": [27, 62, 69, 101, 122, 127, 128, 134, 160, 173, 173, 182, 184, 185, 196, 205, 231, 236, 243, 246, 255, 441, 452, 462, 472, 597, 602, 612, 623, 628, 628, 988, 989, 1069, 1087, 1131, 1137, 1137, 1202], "highest_longitudinal_frequency_at_gamma_cm-1": 1224, "frequencies_at_zone_boundary_cm-1": {"q = (0, 0, 1/2)": [36, 36, 74, 74, 78, 78, 126, 126, 128, 128, 159, 159, 163, 163, 191, 191, 196, 196, 211, 211, 233, 233, 260, 260, 446, 446, 468, 468, 599, 599, 625, 625, 630, 630, 989, 989, 1078, 1078, 1132, 1132, 1215, 1215], "q = (1, 0, 0) ≡ (0, 1, 0)": [43, 51, 77, 81, 87, 96, 105, 108, 113, 119, 137, 153, 156, 177, 181, 182, 198, 198, 198, 235, 242, 244, 256, 266, 433, 460, 463, 475, 595, 606, 617, 623, 628, 636, 990, 992, 1075, 1094, 1143, 1178, 1188, 1191], "q = (1/2, 1/2, 0)": [50, 58, 71, 95, 104, 109, 110, 117, 136, 143, 145, 148, 160, 166, 175, 178, 200, 207, 209, 238, 240, 246, 249, 260, 444, 452, 461, 468, 603, 605, 612, 624, 627, 633, 988, 988, 1096, 1107, 1135, 1166, 1167, 1189], "q = (1, 0, 1/2) ≡ (0, 1, 1/2)": [54, 54, 93, 93, 103, 103, 114, 114, 130, 130, 167, 167, 172, 172, 180, 180, 191, 191, 203, 203, 225, 225, 262, 262, 447, 447, 468, 468, 601, 601, 615, 615, 636, 636, 992, 992, 1084, 1084, 1157, 1157, 1192, 1192], "q = (1/2, 1/2, 1/2)": [78, 78, 103, 103, 116, 116, 127, 127, 143, 143, 153, 153, 168, 168, 174, 174, 194, 194, 219, 219, 226, 226, 250, 250, 451, 451, 465, 465, 602, 602, 618, 618, 631, 631, 988, 988, 1104, 1104, 1138, 1138, 1189, 1189]}, "dispersion_cm-1": {"(ζ, 0, 0)": {"ζ = 0": [0, 0, 0, 62, 69, 78, 101, 122, 128, 134, 143, 160, 173, 173, 182, 184, 185, 205, 231, 236, 243, 246, 255, 269, 441, 452, 462, 472, 602, 606, 612, 623, 628, 629, 988, 989, 1069, 1131, 1137, 1137, 1173, 1202], "ζ = 1/2*": [53, 64, 64, 89, 104, 107, 119, 125, 132, 134, 139, 150, 160, 162, 184, 193, 197, 198, 226, 233, 239, 246, 249, 249, 444, 453, 461, 469, 597, 605, 614, 624, 625, 635, 987, 989, 1096, 1117, 1143, 1163, 1170, 1174], "ζ = 1": [43, 51, 77, 81, 87, 96, 105, 108, 113, 119, 137, 153, 156, 177, 181, 182, 198, 198, 198, 235, 242, 244, 256, 266, 433, 460, 463, 475, 595, 606, 617, 623, 628, 636, 990, 992, 1075, 1094, 1143, 1178, 1188, 1191]}, "(0, ζ, 0)": {"ζ = 0": [0, 0, 0, 27, 62, 69, 101, 122, 127, 128, 134, 160, 173, 173, 182, 184, 196, 205, 211, 231, 236, 243, 255, 298, 441, 452, 462, 472, 597, 602, 612, 628, 629, 638, 989, 991, 1069, 1087, 1131, 1137, 1202, 1216], "ζ = 1/2*": [35, 46, 57, 58, 82, 92, 105, 118, 120, 129, 131, 149, 151, 168, 169, 193, 198, 208, 215, 236, 236, 244, 253, 281, 435, 458, 466, 471, 595, 604, 612, 628, 628, 637, 991, 991, 1072, 1091, 1141, 1149, 1196, 1207], "ζ = 1": [43, 51, 77, 81, 87, 96, 105, 108, 113, 119, 137, 153, 156, 177, 181, 182, 198, 198, 198, 235, 242, 244, 256, 266, 433, 460, 463, 475, 595, 606, 617, 623, 628, 636, 990, 992, 1075, 1094, 1143, 1178, 1188, 1191]}, "(0, 0, ζ)": {"ζ = 0": [0, 0, 0, 27, 62, 69, 101, 123, 127, 128, 134, 160, 173, 173, 182, 184, 185, 196, 211, 236, 242, 246, 255, 289, 441, 452, 462, 472, 597, 602, 623, 628, 629, 629, 988, 989, 1069, 1087, 1131, 1137, 1202, 1224], "ζ = 1/4*": [26, 38, 42, 56, 71, 101, 105, 107, 127, 132, 149, 150, 168, 169, 182, 187, 187, 197, 215, 235, 236, 238, 252, 277, 442, 450, 464, 471, 598, 601, 624, 627, 629, 630, 988, 989, 1072, 1084, 1131, 1135, 1207, 1222], "ζ = 1/2": [36, 36, 74, 74, 78, 78, 126, 126, 128, 128, 159, 159, 163, 163, 191, 191, 196, 196, 211, 211, 233, 233, 260, 260, 446, 446, 468, 468, 599, 599, 625, 625, 630, 630, 989, 989, 1078, 1078, 1132, 1132, 1215, 1215]}}, "density_of_states": {"bin_width_cm-1": 100, "percent_of_modes": [12, 30, 15, 0, 10, 2, 13, 0, 0, 5, 3, 10, 1]}, "mean_frequency_cm-1": 433, "mean_frequency_by_element_cm-1": {"Na": 180, "S": 686, "O": 496}, "debye_temperature_of_the_mean_frequency_K": 830, "widest_gap_cm-1": 349, "branch_groups": [{"branches": 24, "range_cm-1": [0, 298], "kinetic_energy_percent": {"Na": 50, "O": 42}}, {"branches": 4, "range_cm-1": [433, 475], "kinetic_energy_percent": {"O": 99}}, {"branches": 6, "range_cm-1": [595, 638], "kinetic_energy_percent": {"O": 78, "S": 21}}, {"branches": 2, "range_cm-1": [987, 992], "kinetic_energy_percent": {"O": 98}}, {"branches": 6, "range_cm-1": [1069, 1224], "kinetic_energy_percent": {"O": 56, "S": 44}}], "zero_point_energy_meV_per_atom": 80.4, "vibrational_free_energy_meV_per_atom": {"50 K": 80, "100 K": 78, "200 K": 66, "298 K": 48, "600 K": -43, "1000 K": -216}, "vibrational_entropy_J_per_K_mol_atoms": {"50 K": 2.0, "100 K": 6.7, "200 K": 15.1, "298 K": 21.6, "600 K": 35.5, "1000 K": 47.2}, "isochoric_heat_capacity_J_per_K_mol_atoms": {"50 K": 4.2, "100 K": 9.6, "200 K": 14.7, "298 K": 17.6, "600 K": 21.9, "1000 K": 23.7}, "isochoric_specific_heat_at_298_K_J_per_g_K": 0.866, "mean_on_site_force_constant_N_per_m": {"Na": 51, "S": 1263, "O": 360}, "rms_displacement_along_one_axis_at_298_K_Å": {"Na": 0.142, "S": 0.091, "O": 0.134}, "rms_displacement_along_one_axis_at_0_K_Å": {"Na": 0.071, "S": 0.045, "O": 0.068}, "rms_displacement_by_axis_at_298_K_Å": {"Na": {"a": 0.175, "b": 0.12, "c": 0.123}, "S": {"a": 0.088, "b": 0.091, "c": 0.094}, "O": {"a": 0.141, "b": 0.134, "c": 0.127}}}, "measured": ["Measured: heat capacity 129.17 J/(mol K) (III, 298.15 K).", "Measured: heat capacity 31.79 cal/(mol K) (III, 298 K).", "Measured: heat capacity 129.17 J/(mol K), or 18.453 J/(K·mol of atoms) (III, 298.15 K).", "Measured on Na2SO4 (thenardite, Fddd): highest zone-centre phonon 1154 cm⁻¹ (Raman spectroscopy).", "Measured: standard entropy 154.91 J/(mol K), or 22.13 J/(K·mol of atoms) (III, 298.15 K).", "Measured: standard entropy 153.3 J/(mol K) (III).", "Measured: standard entropy 22.133 J/(K·mol of atoms) (III, 298.15 K, metastable phase)."], "structure": {"cell": {"a": 5.599, "b": 8.876, "c": 6.934}, "sites": [["Na", "4a", 0, 0, 0], ["Na", "4c", 0, 0.3112, 0.25], ["S", "4c", 0, 0.65, 0.25], ["O", "8f", 0, 0.2541, 0.5767], ["O", "8g", 0.216, 0.5517, 0.25]], "relaxed_in": "r²SCAN", "starting_structure": "a measured one from the Crystallography Open Database"}, "ground_state": {"method": "r²SCAN", "program": "dft", "energy_above_hull_meV_per_atom": 0, "magnetic_order": "none"}, "notes_on_the_results": {"notes": ["For the interpolation, each force constant, apart from the dipoles' part, which is summed by Ewald's method, is shared among its pair's periodic images, with weights that fall as the seventh power of their distance, and the shares are then adjusted to meet Born and Huang's conditions of rotational invariance and zero stress. That leaves the modes at the superlattice's own wavevectors as they were calculated.", "Calculated apart, the lowest mode is 26 cm⁻¹ at q = (0, 1/3, 0), where the interpolation gives 26.", "The zone's boundary is listed only where a wave doubles the cell. The softest mode there has 54% of its kinetic energy on O and 46% on Na. Na moves furthest.", "The dispersion's lines are in the reciprocal axes of the conventional cell, and run from Γ up to the wave that doubles the primitive cell. A point with * is interpolated, which is least sure for the lowest branches, and can make a real mode imaginary, or an imaginary one real. At ζ = 0 the longitudinal modes have their shift for that direction."]}, "run_times": {"this_property": ["r²SCAN single point, 18 runs (14 atoms): from 9 s (72 k-points) to 15 s (64 k-points) on 4 vCPUs (AMD EPYC), summing to 4.0 min.", "r²SCAN single point, 54 runs: from 6 s (28 atoms, 32 k-points) to 27 s (84 atoms, 12 k-points) on 16 vCPUs, summing to 9.0 min.", "r²SCAN DFPT permittivity and Born charges with their ground state (14 atoms, 60 k-points, further k-points of its own for the field's response): 14 s on 16 vCPUs (AMD EPYC).", "phonopy, phonon spectrum and thermal properties from given force constants (14 atoms): 3 s on 4 vCPUs (AMD EPYC).", "phonopy, phonon spectrum and thermal properties from given force constants (14 atoms): 19 s on 1 vCPU (Intel Xeon).", "phonopy, phonon density of states from given force constants (14 atoms): 6 s on 1 vCPU (Intel Xeon).", "phonopy, phonon dispersion from given force constants (14 atoms): 1 s on 1 vCPU (Intel Xeon).", "Together these used 2.7 vCPU-hours."]}}